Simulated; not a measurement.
{"formula": "Pd2GaTe", "space_group": "P2_1/c", "property": "orbital make-up of the electronic states", "method": {"name": "r²SCAN, with Löwdin's projections of the states", "program": "our DFT code", "known_error": "In our tests on 61 crystals, our DFT code and VASP agreed within 0.05 eV on a centre and 1 point on a share nine times in ten, but another choice of orbitals often changes a share by 10 to 60% of itself, and typically moves a centre by 0.1 eV, or by 0.3 for an early metal's d and 0.7 for a metal's p."}, "notes": ["Our DFT code projects the states on free atoms' orbitals, made orthogonal by Löwdin's method, and our own script averages over energy, so counts and shares are approximate.", "A shell's centre is the mean energy of the middle 80% of its filled states, over all its element's atoms, and its marks are the means around their 10% and 90% points. Its count includes its share of the bonds, so a formally empty shell has one too.", "Energies are from the Fermi level, and states are counted down to −12 eV, or −17 for Ga 4s, Ga 4p, Te 5s and Te 5p. A shell may have gaps between its marks, so its centre is a mean and needn't be a level. Weight in a distant band can pull a mark far out, and the centre too.", "Densities of states are of both spins, and are converged to about 5%, except beside narrow peaks and in dips. Those at the Fermi level are averaged over about 0.1 eV, so beside a steep edge they take in its tail.", "The rest of the states lies in shells that aren't named, such as most elements' outer s, or in no orbital, as between the atoms. Most metals' empty p shells aren't projected on, so their neighbours' counts and shares take in part of that weight.", "These states are calculated without spin–orbit coupling, which would split Te 5p."], "structure": {"cell": {"a": 7.788, "b": 6.671, "c": 5.942, "beta": 99.27}, "sites": [["Pd", "4e", 0.1057, 0.1937, 0.0131], ["Pd", "4e", 0.3065, 0.7, 0.5765], ["Ga", "4e", 0.1034, 0.5624, 0.8317], ["Te", "4e", 0.3551, 0.067, 0.7603]], "relaxed_in": "r²SCAN", "starting_structure": "a calculated one from the Alexandria database"}, "values": {"filled_shells": {"Pd 4d": {"electrons_per_atom": 9.2, "centre_eV": -3.41, "lower_mark_eV": -5.2, "upper_mark_eV": -1.9}, "Ga 4s": {"electrons_per_atom": 1.2, "centre_eV": -6.73, "lower_mark_eV": -8.6, "upper_mark_eV": -1.6}, "Ga 4p": {"electrons_per_atom": 2.0, "centre_eV": -3.79, "lower_mark_eV": null, "upper_mark_eV": -0.9}, "Te 5s": {"electrons_per_atom": 1.8, "centre_eV": -11.94, "lower_mark_eV": -13.0, "upper_mark_eV": -5.3}, "Te 5p": {"electrons_per_atom": 4.1, "centre_eV": -3.88, "lower_mark_eV": -6.2, "upper_mark_eV": -0.9}}, "states_at_the_fermi_level_per_eV_per_atom": 0.33, "mean_states_per_eV_per_atom_in_ranges_from_the_fermi_level": {"−1.5 to 0 eV": 0.43, "−0.3 to 0 eV": 0.3, "0 to 0.3 eV": 0.35, "0 to 1.5 eV": 0.35}, "shares_at_the_fermi_level_percent": {"Pd 4d": 35, "Te 5p": 29, "Ga 4p": 20, "Ga 4s": 8, "Te 5s": 2, "the rest": 7}, "states_at_the_fermi_level_per_eV_per_atom_of_its_element": {"Pd 4d": 0.23, "Ga 4s": 0.1, "Ga 4p": 0.26, "Te 5s": 0.031, "Te 5p": 0.37}}, "ground_state": {"method": "r²SCAN", "program": "our DFT code", "energy_above_hull_meV_per_atom": 32, "magnetic_order": "none"}, "notes_on_the_results": {"notes": ["Part of Ga 4p lies far down, among the s bands, which pull its lower mark down to −8.1 eV, so that isn't given as a value.", "Within 1.5 eV of the Fermi level the density of states, per eV and atom and averaged over about 0.1 eV, is highest (0.57) at −1.40 eV. Within 1.5 eV of the Fermi level it is lowest (0.28) at +1.05 eV."]}, "run_times": {"this_property": ["Our DFT code, r²SCAN single point with density of states (16 atoms, 180 k-points, 990-point k-mesh for the density of states): 1.9 min on 16 vCPUs (Intel Xeon)."]}}